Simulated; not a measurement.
{"formula": "Ta5W4Cu", "space_group": "P4/mmm", "property": "relaxed structure and formation energy", "method": {"name": "r²SCAN", "program": "dft", "known_error": "On alloys and other crystals with few anions or none in our tests, it missed measured formation enthalpies by 0.05 eV per atom and volumes by 1.5% on average. Its competing phases and elements may have used any of our builds. Put on one zero, their energies agreed within 0.13 meV per atom in nine of ten, but about one magnetic run in fifty ended in another state."}, "notes": ["A learned potential took the relaxation's first steps, and DFT finished it. No distortion of lower symmetry was looked for, except any that an order of spins or orbitals brings, so the crystal may be unstable against one.", "The values with spin–orbit coupling rest on a further run, with no atom moved. All the others leave it out.", "The hull is built from a list of measured and predicted phases of these elements, in the same method. Most of those were relaxed by a learned potential and then loosely by DFT, which in a few left the potential's cell as it was.", "In our tests the cohesive energies of 22 transition metals missed by 0.4 eV per atom on average, and a compound carries its elements' errors in proportion.", "The states at the Fermi level are averaged over about 0.1 eV.", "A label such as Ta1 counts that element's sites, in the structure's order.", "The formation energy is relative to bcc Ta, bcc W and fcc Cu.", "Our list of phases has no other structure of this formula, so none was compared."], "structure": {"cell": {"a": 3.236, "c": 15.735}, "sites": [["Ta", "1a", 0, 0, 0], ["Ta", "2g", 0, 0, 0.2052], ["Ta", "2g", 0, 0, 0.4053], ["W", "2h", 0.5, 0.5, 0.1019], ["W", "2h", 0.5, 0.5, 0.3078], ["Cu", "1d", 0.5, 0.5, 0.5]], "relaxed_in": "r²SCAN", "before_relaxation": {"source": "a calculated one from the Alexandria database", "space_group": "P4/mmm", "cell": {"a": 3.256, "c": 15.826}, "sites": [["Ta", "1a", 0, 0, 0], ["Ta", "2g", 0, 0, 0.2051], ["Ta", "2g", 0, 0, 0.4053], ["W", "2h", 0.5, 0.5, 0.1019], ["W", "2h", 0.5, 0.5, 0.3076], ["Cu", "1d", 0.5, 0.5, 0.5]]}}, "values": {"formation_energy_eV_per_atom": -0.037, "energy_above_hull_meV_per_atom": 51, "cohesive_energy_eV_per_atom": 7.59, "band_gap_eV": 0.0, "states_at_fermi_level_per_eV_per_atom": 0.85, "unenhanced_sommerfeld_coefficient_mJ_per_K2_per_mol_of_atoms": 2.0, "density_g_per_cm3": 17.17, "volume_Å3_per_atom": 16.47, "magnetic_order": "none", "formation_energy_with_spin_orbit_eV_per_atom": -0.036, "band_gap_with_spin_orbit_eV": 0.0, "states_at_fermi_level_with_spin_orbit_per_eV_per_atom": 0.85, "dimensions_of_bonding": 3, "is_polar": false, "nearest_neighbours_Å": {"Ta–Cu": 2.73, "Ta–W": 2.75}, "neighbours": {"Ta1": "8 W at 2.79 Å and 6 Ta (2 at 3.23 and 4 at 3.24 Å)", "Ta2": "8 W (4 at 2.80 and 4 at 2.81 Å) and 6 Ta (1 at 3.15, 1 at 3.23 and 4 at 3.24 Å)", "Ta3": "4 Cu at 2.73 Å, 4 W at 2.75 Å and 6 Ta (1 at 2.98, 1 at 3.15 and 4 at 3.24 Å)", "W1": "8 Ta (4 at 2.79 and 4 at 2.81 Å) and 6 W (1 at 3.21 and 5 at 3.24 Å)", "W2": "8 Ta (4 at 2.75 and 4 at 2.80 Å), 1 Cu at 3.02 Å and 5 W at 3.24 Å", "Cu": "8 Ta at 2.73 Å and 2 W at 3.02 Å"}, "shortest_distances_of_other_pairs_Å": {"Cu–Cu": 3.24}, "lowest_mixture_of_other_formulas": [{"formula": "TaW", "space_group": "Imma", "share_of_atoms": 0.6, "formation_energy_eV_per_atom": -0.107, "structure_is_from": "OQMD"}, {"formula": "Ta2W", "space_group": "I4/mmm", "share_of_atoms": 0.3, "formation_energy_eV_per_atom": -0.079, "structure_is_from": "Alexandria"}, {"formula": "Cu", "share_of_atoms": 0.1}], "energy_above_that_mixture_meV_per_atom": 51}, "notes_on_the_results": {"notes": ["No lower state came from starting with parallel or opposed spins."]}, "run_times": {"relaxation_and_ground_state": ["The learned potential PET-MAD, first guess at the structure, which DFT may not use (10 atoms): 13 s on 4 vCPUs (AMD EPYC).", "r²SCAN single point, 16 runs (10 atoms): from 12 s (256 k-points, light settings) to 25 s (256 k-points, spin-polarised, light settings) on 4 vCPUs, summing to 5.5 min.", "r²SCAN single point, 4 runs (20 atoms, 128 k-points, spin-polarised, light settings): 12 to 22 s each on 16 vCPUs (AMD EPYC), summing to 66 s.", "r²SCAN relaxation (10 atoms, 256 k-points, 5 steps): 10 s on 16 vCPUs (AMD EPYC).", "r²SCAN single point with band energies (10 atoms, 288 k-points, bands at 141 k-points): 13 s on 16 vCPUs (AMD EPYC).", "r²SCAN single point with density of states (10 atoms, 162 k-points, 1,296-point k-mesh for the density of states): 20 s on 4 vCPUs (AMD EPYC).", "r²SCAN+SOC single point with density of states (10 atoms, 162 k-points, 1,296-point k-mesh for the density of states): 26 s on 16 vCPUs (AMD EPYC).", "Together these used 55 vCPU-minutes."]}}